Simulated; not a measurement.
{"formula": "CsNaV2Cl8", "space_group": "R-3", "property": "relaxed structure and formation energy", "method": {"name": "r²SCAN+U+rVV10 (U = 1 eV on V)", "program": "dft", "known_error": "On oxides and halides with a U in our tests, it missed measured formation enthalpies by 0.03 eV per atom and volumes by 2% on average. Its competing phases and elements may have used any of our builds. Put on one zero, their energies agreed within 0.13 meV per atom in nine of ten, but about one magnetic run in fifty ended in another state."}, "notes": ["A learned potential took the relaxation's first steps, and DFT finished it. No distortion of lower symmetry was looked for, except any that an order of spins or orbitals brings, so the crystal may be unstable against one.", "The hull is built from a list of measured and predicted phases of these elements, in the same method. Most of those were relaxed by a learned potential and then loosely by DFT, which in a few left the potential's cell as it was.", "The energies of the metals with a U, and of O₂, F₂ and Cl₂, each have a shift that is fitted to measured formation enthalpies.", "A label such as Cl1 counts that element's sites, in the structure's order.", "The formation energy is relative to bcc Cs, bcc Na, V's fitted energy and Cl₂'s fitted energy.", "Our list of phases has no other structure of this formula, so none was compared.", "In our tests on five chlorides and bromides, the gap in r²SCAN with a U was up to 1.5 eV too narrow.", "r²SCAN+U+rVV10 can choose the wrong magnetic order, or give one to a crystal that really has none."], "caution": "Some of these results are doubtful; see the notes after them.", "values": {"formation_energy_eV_per_atom": -1.685, "energy_above_hull_meV_per_atom": 82, "band_gap_eV": 2.26, "gap_is_direct": true, "least_direct_gap_eV": 2.26, "density_g_per_cm3": 2.67, "volume_Å3_per_atom": 28.06, "magnetic_order": "ferromagnetic", "kind_of_order_is_decided_in_this_method": false, "net_moment_μB_per_formula_unit": 4.0, "dimensions_of_bonding": 3, "is_polar": false, "nearest_neighbours_Å": {"V–Cl": 2.23, "Na–Cl": 2.78, "Cs–Cl": 3.65}, "neighbours": {"Cs": "12 Cl (6 at 3.65 and 6 at 3.76 Å) [CsCl₁₂ cuboctahedron]", "Na": "6 Cl at 2.78 Å [NaCl₆ octahedron]", "V": "4 Cl (1 at 2.23 and 3 at 2.24 Å) [VCl₄ tetrahedron]", "Cl1": "1 V at 2.23 Å and 3 Cs at 3.76 Å", "Cl2": "1 V at 2.24 Å, 1 Na at 2.78 Å and 1 Cs at 3.65 Å"}, "lowest_mixture_of_other_formulas": [{"formula": "VCl3", "space_group": "P-1", "share_of_atoms": 0.444, "formation_energy_eV_per_atom": -1.498, "structure_is_from": "the Materials Project"}, {"formula": "Cs3V2Cl9", "space_group": "P6_3/mmc", "share_of_atoms": 0.389, "formation_energy_eV_per_atom": -1.935, "structure_is_from": "the Materials Project"}, {"formula": "NaCl", "space_group": "Fm-3m", "share_of_atoms": 0.167, "formation_energy_eV_per_atom": -2.091, "structure_is_from": "the Materials Project"}], "energy_above_that_mixture_meV_per_atom": 82}, "structure": {"cell": {"a": 6.509, "c": 27.533}, "sites": [["Cs", "3a", 0, 0, 0], ["Na", "3b", 0, 0, 0.5], ["V", "6c", 0, 0, 0.2483], ["Cl", "6c", 0, 0, 0.3293], ["Cl", "18f", 0.0171, 0.338, 0.775]], "relaxed_in": "r²SCAN+U+rVV10 (U = 1 eV on V)", "before_relaxation": {"source": "a calculated one from the Alexandria database", "space_group": "R-3", "cell": {"a": 6.723, "c": 29.303}, "sites": [["Cs", "3a", 0, 0, 0], ["Na", "3b", 0, 0, 0.5], ["V", "6c", 0, 0, 0.2473], ["Cl", "6c", 0, 0, 0.3234], ["Cl", "18f", 0.0085, 0.3232, 0.7747]]}}, "notes_on_the_results": {"notes": ["The lowest orders that were compared lie within 1 meV per magnetic atom of each other, so in this method the crystal would order only below about 10 K, if at all, unless other pairs of spins couple more strongly.", "Through its 6 Cl, Na shares corners with 6 V. Through its 4 Cl, V shares corners with 3 Na. That count leaves out Cs.", "The magnetic order is undecided, since the lowest states are too close to rank with confidence.", "The gap depends on the order: in r²SCAN+U+rVV10 and on the same k-points, another state, with opposed spins and no net moment, has a gap that is 0.05 eV wider.", "Occupations of the d shells' natural orbitals, out of 1 for each spin, with U = 1 eV on V: V, majority 0.99 × 2, 0.23 × 3 and minority 0.19, 0.18 × 2, 0.09 × 2.", "The electrons with a U may settle in several states, and this is the lowest that a search found in this cell.", "The band gap is direct, at the zone-boundary point k = (0, 0.5, 1). Both edges of the gap belong to the majority spin. The conduction bands are as low at a point near k = (0.03, 0.44, 1.42), to within 0.01 eV. Here k is in the reciprocal axes of the conventional cell."]}, "run_times": {"relaxation_and_ground_state": ["The learned potential PET-OMat, first guess at the structure, which DFT may not use (12 atoms): 8 s on 4 vCPUs (Intel Xeon).", "r²SCAN+U+rVV10 single point, 7 runs (12 atoms): from 10 s (32 k-points, light settings) to 26 s (32 k-points, spin-polarised, light settings) on 4 vCPUs (Intel Xeon), summing to 2.1 min.", "r²SCAN+U+rVV10 single point, 9 runs (spin-polarised): from 5 s (24 atoms, 16 k-points, light settings) to 26 s (12 atoms, 196 k-points) on 16 vCPUs (Intel Xeon), summing to 2.4 min.", "r²SCAN+U+rVV10 search for the lowest filling of the orbitals, 2 runs (12 atoms, 16 k-points, spin-polarised, light settings): 31 to 32 s each on 4 vCPUs (Intel Xeon).", "r²SCAN+U+rVV10 relaxation (12 atoms, 32 k-points, spin-polarised, 6 steps): 14 s on 16 vCPUs (Intel Xeon).", "r²SCAN+U+rVV10 single point with band energies, 2 runs (12 atoms, 196 k-points, spin-polarised): 21 s (bands at 25 k-points) and 22 s (bands at 52 k-points) on 16 vCPUs (Intel Xeon).", "Together these used 67 vCPU-minutes."]}}